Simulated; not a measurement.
{"formula": "Sr2MgGa4Al3", "space_group": "P-4m2", "property": "plasma frequency and Fermi velocity", "method": {"name": "r²SCAN", "program": "The DFT code and BoltzTraP2 26.3.1", "known_error": "In our tests on 28 metals, its plasma frequencies missed the measured ones by 13% in the median and were mostly too high, most of all in the magnets Fe and FeSn, at 1.7 and 2.6 times the measured."}, "notes": ["BoltzTraP2 interpolated the bands from 1536 irreducible k-points. The sums over the Fermi surface are at 300 K, without spin–orbit coupling. The plasma frequency is Drude's, unscreened. All electrons are taken to have one mean free path λ, which isn't calculated. Correlations that make electrons heavier are left out."], "values": {"plasma_frequency_eV": 4.11, "rms_fermi_velocity_1e5_m_per_s": 8.07, "resistivity_times_mean_free_path_1e-16_ohm_m2": 25.1, "lowest_plasma_frequency_eV": 2.02, "highest_plasma_frequency_eV": 4.83, "resistivity_times_mean_free_path_along_best_axis_1e-16_ohm_m2": 18.8, "resistivity_times_mean_free_path_along_worst_axis_1e-16_ohm_m2": 77.6}, "structure": {"cell": {"a": 4.431, "c": 11.108}, "sites": [["Sr", "2g", 0, 0.5, 0.259], ["Mg", "1a", 0, 0, 0], ["Ga", "1c", 0.5, 0.5, 0.5], ["Ga", "1d", 0, 0, 0.5], ["Ga", "2g", 0, 0.5, 0.8595], ["Al", "1b", 0.5, 0.5, 0], ["Al", "2g", 0, 0.5, 0.6301]], "relaxed_in": "r²SCAN", "starting_structure": "a calculated one from the Alexandria database"}, "ground_state": {"method": "r²SCAN", "program": "dft", "energy_above_hull_meV_per_atom": 23, "magnetic_order": "none"}, "notes_on_the_results": {"notes": ["The plasma frequency is 4.83 eV in the ab plane and 2.02 along c, with a root mean square of 4.11. On their own k-mesh, these sums have 0.22 states per eV and atom at the Fermi level.", "The resistivity times λ is 18.8 × 10⁻¹⁶ Ω m² in the ab plane and 77.6 along c, with a harmonic mean of 25.1."]}, "run_times": {"this_property": ["r²SCAN single point with band energies (10 atoms, 196 k-points, bands at 50 k-points): 19 s on 4 vCPUs (AMD EPYC).", "r²SCAN single point with band energies, 8 runs (10 atoms, 196 k-points): from 12 s (bands at 243 k-points) to 43 s (bands at 1,536 k-points) on 16 vCPUs (AMD EPYC), summing to 2.5 min.", "BoltzTraP2, band interpolation and Boltzmann transport, 5 runs (10 atoms): from 4 s (5 bands, 50 irreducible k-points) to 20 s (6 bands, 1,536 irreducible k-points) on 4 vCPUs (Intel Xeon), summing to 47 s.", "Together these used 45 vCPU-minutes."]}}